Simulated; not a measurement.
{"formula": "LaCrUO6", "space_group": "P-31c", "property": "electric field gradients and quadrupole couplings", "method": {"name": "r²SCAN+U (U = 1 eV on Cr and 1 eV on uranium)", "program": "dft", "known_error": "In our tests on 74 crystals, none a known magnet or with a U, 83 quadrupole couplings lay typically 10% from the measured ones, but small ones can be far off, and in four salts with nearly degenerate d orbitals Fe's Mössbauer splittings were mostly 1.6 to 3 times too large."}, "notes": ["The gradients are for atoms at rest. Vzz is the tensor's principal value of largest size. A coupling is the size of eQVzz/h, for the isotope's tabulated quadrupole moment Q (Stone, IAEA, INDC(NDS)-0833, 2021).", "Spin–orbit coupling is left out, which can move the gradients at and beside U. In our tests it moved some heavy elements' by next to nothing, and Bi's in Bi₂Se₃ by over half.", "The gradients are those of the magnetic state, whose order, uneven filling of the orbitals or slight distortion can give a site a gradient or an asymmetry that the structure's symmetry forbids. Where it makes a site's atoms differ, the largest is given. An NQR line leaves out the hyperfine field of that order, which would split it.", "The remaining notes are on the crystal's structure and ground state.", "In our tests on oxides, the gap in r²SCAN with a U missed measured ones by 0.5 eV on average, and was about as often too wide as too narrow.", "With spin–orbit coupling a gap in r²SCAN+U is usually too narrow, so it needn't be nearer the real one than the gap without.", "r²SCAN+U can choose the wrong magnetic order, or give one to a crystal that really has none."], "caution": "The crystal's structure or ground state is in some doubt; see the notes after the results.", "structure": {"cell": {"a": 5.368, "c": 10.394}, "sites": [["La", "2b", 0, 0, 0], ["Cr", "2c", "1/3", "2/3", 0.25], ["U", "2d", "2/3", "1/3", 0.25], ["O", "12i", 0.0121, 0.3681, 0.144]], "relaxed_in": "r²SCAN+U (U = 1 eV on Cr and 1 eV on uranium)", "starting_structure": "a calculated one from the Alexandria database"}, "values": {"sites": {"La": {"Vzz_1e21_V_per_m2": -7.27, "asymmetry": 0.0, "Vzz_axis": "along c", "isotope": "139La", "quadrupole_coupling_size_MHz": 36.2, "highest_NQR_line_MHz": 7.76}, "Cr": {"Vzz_1e21_V_per_m2": -0.44, "asymmetry": 0.0, "isotope": "53Cr", "quadrupole_coupling_size_MHz": 1.58, "highest_NQR_line_MHz": 0.79}, "U": {"Vzz_1e21_V_per_m2": null}, "O": {"Vzz_1e21_V_per_m2": 2.99, "asymmetry": 0.75, "isotope": "17O", "quadrupole_coupling_size_MHz": 1.85, "highest_NQR_line_MHz": 0.51}}}, "ground_state": {"method": "r²SCAN+U", "program": "dft", "energy_above_hull_meV_per_atom": 29, "magnetic_order": "antiferromagnetic", "kind_of_order_is_decided_in_this_method": false}, "notes_on_the_results": {"notes": ["In 10²¹ V/m², Vzz comes out as +36.7 (asymmetry 0.00) at U. That isn't given as a value, since the f shell may be partly filled, and this calculation can't be relied on for which of its orbitals are filled.", "The remaining notes are on the crystal's structure and ground state.", "The magnetic order is undecided, since the lowest states are too close to rank with confidence.", "The gap depends on the order: in r²SCAN+U and on the same k-points, another state, with a net moment of 3.0 μB per formula unit, has a gap that is 0.22 eV narrower."]}, "run_times": {"this_property": ["r²SCAN+U single point with electric field gradients (18 atoms, 196 k-points, spin-polarised): 41 s on 16 vCPUs (Intel Xeon)."]}}